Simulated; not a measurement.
{"defect": "interstitial In", "place": "1.8 Å into the amorphous InGaZnO₄ from interface 1, amorphous InGaZnO₄ under amorphous Al₂O₃", "stack": "amorphous Al₂O₃ on amorphous InGaZnO₄", "series": ["interstitial In in a stack of amorphous Al₂O₃ on amorphous InGaZnO₄, by its depth at interface 1, amorphous InGaZnO₄ under amorphous Al₂O₃"], "model": "The clean cell has 270 atoms and is 11.0 × 11.0 Å in the plane. It repeats 14 Å of amorphous InGaZnO₄ and 11 Å of amorphous Al₂O₃, with no vacuum. The periodic stack has 14 Å of amorphous InGaZnO₄ and 11 Å of amorphous Al₂O₃, with two abrupt interfaces and no hydrogen. Both glasses were melted and quenched together, with walls to keep their cations from mixing, on the learned potential NEP89, and then annealed on the learned potential PET-MAD, while a restraint kept the layers from polarising along the normal. This one was chosen from 8 that r²SCAN relaxed, by their energies, gaps, built-in fields and odd coordinations. r²SCAN aged it by keeping whichever of 630 local disturbances lowered it, and relaxed its atoms and its period at a fixed area. The disorder of so small a cell leaves a built-in field of about 0.4 V/nm in the amorphous InGaZnO₄, in r²SCAN. It is one model of many possible local structures.", "method": "Plane-wave PAW DFT in our DFT code, with waves that fade out about a cutoff of 510 eV and end at 561, the one k-point (¼, ¼, ¼) and 0.01 eV of Gaussian smearing. The meta-GGA r²SCAN and the screened hybrid HSE06 each relaxed all the atoms, at a fixed lattice. The learned potential PET-MAD, which knows no charge, relaxed 120 starts near this site and proposed 26 forms. Rough neutral single points, and then the relaxed states' orbitals, suggested which charges could be stable with the Fermi level between about 0.0 and 4.2 eV on HSE06's scale below. No charge past ±4 was tried, nor past ±2 in a cell that differs from the clean one only by an O atom or an added H. r²SCAN relaxed the likeliest forms, and some that were built by rule, with the charge +3, +2, +1 or 0. In each charge that it held, it also relaxed any new form among the lowest two that another learned potential found from those forms and 32 or more distortions. That search had two rounds, whose starts and forms are counted together, repeats included. The second had more and other distortions, and handed up to twice as many forms to r²SCAN. In the end, in the model of the images, one Gaussian and its dipole were replaced, unless that gave a lower energy, by three Gaussian charges of either sign, at the defect's centre and 4 Å above and below it, which add up to its own and are fitted to the far atoms' potential. The forms were then ranked again. HSE06 relaxed the lowest of them and further starts, with the charge +3, +2, +1 or 0. Each charge's lowest state was then solved again, in every functional, with a free spin and a search for lower electronic states. A charge counts only if it stays at the defect. Its periodic images are removed by this study's own solution of Komsa and Pasquarello's model, with a Gaussian charge and a fitted dipole between layers of calculated permittivity, lined up at the far atoms. As a check, HSE06 relaxed each state again in a cell of twice the area, without that search. A layer's band edges are calculated apart, in the same functional on a k-mesh, and lined up by the potential at its inner atoms. They are the bulk material's, and lack a thin layer's confinement, though a monolayer's are those of the lone sheet. A crystal's have r²SCAN's shift from spin–orbit coupling, which nothing else has, and a glass's lie in the tails of its bands. No energy has vibrations or temperature.", "known_errors": "Against 10 measured levels of dangling bonds at Si and SiC under SiO₂, HSE06 was 0.58 eV off on average (28% of the gap). That failed our check, as it did no better between like cases than predicting no change. On Si its +1/0 levels were on average 0.31 eV too low (28%), and its 0/−1 levels 0.13 eV too high (12%). On SiC those of a C adatom over a second-layer C, which may not be the measured centre, were 2.01 eV too high (62%). Against 46 measured levels of main-group defects in bulk crystals, placed in the middle of such stacks' channels, HSE06 gave a value for 43, and was 0.13 eV off on average (7% of the gap). That missed our marks, but beat predicting no change between like cases. Against 24 measured levels of transition metals placed likewise, HSE06 was 0.18 eV off on average (13% of the gap). That passed our check. Against 9 measured levels in insulators, which are less surely assigned, HSE06 gave a value for 7, and was 0.54 eV off on average (8% of the insulator's calculated gap), mostly too low. That missed our marks, but beat predicting no change between like cases. Against 36 measured valence offsets at insulators, HSE06 was 0.73 eV off on average (36% of their size), mostly too low. That missed our marks, but beat predicting no change between like cases. HSE06's isotropic hyperfine couplings were a median of 22% from 9 measured ones. That missed our marks, but beat predicting no change between like cases. This stack's HSE06 barrier for holes from amorphous InGaZnO₄ into amorphous Al₂O₃, as a mean over its interfaces, is 1.21 eV (127%) under one laboratory's measurement, and has the opposite sign, so which side's band edge is the higher is probably wrong here. A 4×4 k-mesh moved r²SCAN's formation energies of seven defects by up to 0.03 eV (about 1%) in a stack on Si that is 12 Å wide, and a Si vacancy's by 0.18 eV (about 5%) in one of 11 Å. The search for forms had one round unless the method says two, and it can miss a lower one, above all in a glass. After one round, a harder search put some charge over 0.1 eV lower in r²SCAN in 18 of 70 random defects, by 0.55 eV on average (19% of those formation energies) and up to 1.3. After two, a third round did so in 8 of 50 others, by 0.47 eV on average (23% of those formation energies) and up to 1.0. A state with fewer than two unpaired electrons had our DFT code's light search for lower electronic states, and its standard one lowered none of 180 such states. In 139 defects, VASP's r²SCAN levels on the same structures differed by 0.02 eV on average (0.8% of the first layer's HSE06 gap).", "notes": ["In HSE06's charge +3, +2 and +1 the added atom has displaced one of the stack's own, which leaves In25 as the interstitial. The place given is that one's, but the near atoms are centred on the added atom.", "A cell of twice the area moves HSE06's energy of charge +3 by +0.20 eV, so the values aren't converged to better than that.", "In HSE06 the far atoms' potential fits the model of charge +3 poorly, so its correction is less sure.", "The defect may have further levels in its own layer's wider gap, since a charge whose orbital lies in the bands of amorphous InGaZnO₄ can't be kept on it here.", "In HSE06 the valence band of amorphous Al₂O₃ reaches into the gap of amorphous InGaZnO₄, to 0.36 eV, so a level or a Fermi level under that lies in that band."], "conventions": "Edges, levels and orbitals count from each functional's own valence edge of amorphous InGaZnO₄, where that layer comes nearest to the defect. A formation energy has the Fermi level there, and exchanges atoms with tetragonal In. A solid element has its r²SCAN structure, a dense k-mesh, and no spin unless it's Cr, Mn, Fe, Co or Ni. A hybrid's energy for a metal is a doubtful zero, as the program often warned there of an unstable state, and its search lowered Co and Ni by 0.1 to 0.3 eV an atom. Atoms keep their numbers in the clean stack. The near atoms' places count from the defect's centre, with z across the layers. Each is at its periodic image nearest that, so a bond may cross the cell's edge. An IAO charge is an atom's charge in our DFT code's intrinsic atomic orbitals. A distortion includes any shift of whole layers against each other, which so small a cell can exaggerate.", "band_edges_eV": {"HSE06": {"amorphous InGaZnO₄": {"valence": 0.0, "conduction": 2.62}, "amorphous Al₂O₃": {"valence": 0.36, "conduction": 5.8}}, "HISS": {"amorphous InGaZnO₄": {"valence": 0.0, "conduction": 3.55}, "amorphous Al₂O₃": {"valence": 0.29, "conduction": 6.8}}, "TASK": {"amorphous InGaZnO₄": {"valence": 0.0, "conduction": 2.47}, "amorphous Al₂O₃": {"valence": 0.26, "conduction": 6.38}}, "r²SCAN": {"amorphous InGaZnO₄": {"valence": 0.0, "conduction": 1.51}, "amorphous Al₂O₃": {"valence": 0.33, "conduction": 4.7}}}, "lowest held charges as the Fermi level rises through the gap of amorphous InGaZnO₄": {"HSE06": ["+3", "+1"], "HISS": ["+3", "+1"], "TASK": ["+3", "+1"], "r²SCAN": ["+3", "+1"]}, "charge_transition_levels": [{"charges": "+3/+2", "eV": {"HSE06": 2.43, "HISS": 3.21, "TASK": 1.45, "r²SCAN": 1.45}, "against amorphous InGaZnO₄": {"in the gap": ["HSE06", "HISS", "TASK", "r²SCAN"]}, "in_HSE06": {"both_charges_can_be_the_lowest": false, "mass_weighted_distortion_angstrom_root_u": 13.1, "note": "The two charges differ in their bonds, so the distortion and any relaxation energy include that rebonding, which may have a barrier.", "note_on_the_distortion": "Its largest move is O64's, about 9 Å from the defect, and may be a rearrangement of the stack's own. The atoms within 5 Å of the defect give 6.1 Å√u.", "from the edges of amorphous InGaZnO₄, eV": {"over_valence": 2.43, "under_conduction": 0.19}, "from the edges of amorphous Al₂O₃, eV": {"over_valence": 2.07, "under_conduction": 3.37}, "at the fixed atoms of charge +2": {"vertical_level_eV": 1.12, "relaxation_energy_eV": 1.31}, "eV in a cell of twice the area": 2.32}}, {"charges": "+3/+1", "eV": {"HSE06": 2.17, "HISS": 2.84, "TASK": 1.27, "r²SCAN": 1.25}, "against amorphous InGaZnO₄": {"in the gap": ["HSE06", "HISS", "TASK", "r²SCAN"]}, "in_HSE06": {"both_charges_can_be_the_lowest": true, "mass_weighted_distortion_angstrom_root_u": 18.0, "note": "The two charges differ in their bonds, so the distortion and any relaxation energy include that rebonding, which may have a barrier.", "from the edges of amorphous InGaZnO₄, eV": {"over_valence": 2.17, "under_conduction": 0.45}, "from the edges of amorphous Al₂O₃, eV": {"over_valence": 1.81, "under_conduction": 3.63}, "eV in a cell of twice the area": 2.09}}, {"charges": "+2/+1", "eV": {"HSE06": 1.92, "HISS": 2.48, "TASK": 1.08, "r²SCAN": 1.05}, "against amorphous InGaZnO₄": {"in the gap": ["HSE06", "HISS", "TASK", "r²SCAN"]}, "in_HSE06": {"both_charges_can_be_the_lowest": false, "mass_weighted_distortion_angstrom_root_u": 7.0, "note": "The two charges differ in their bonds, so the distortion and any relaxation energy include that rebonding, which may have a barrier.", "from the edges of amorphous InGaZnO₄, eV": {"over_valence": 1.92, "under_conduction": 0.71}, "from the edges of amorphous Al₂O₃, eV": {"over_valence": 1.56, "under_conduction": 3.88}, "at the fixed atoms of charge +1": {"vertical_level_eV": 0.69, "relaxation_energy_eV": 1.23}, "eV in a cell of twice the area": 1.87}}], "U = E(q+1) + E(q−1) − 2E(q), in eV, by q": {"+2": {"HSE06": -0.51, "HISS": -0.72, "TASK": -0.37, "r²SCAN": -0.4}}, "charge_states": [{"charge": "+3", "formation_energy_eV": {"HSE06": -5.88, "HISS": -7.7, "r²SCAN": -3.66}, "in_HSE06": {"net_spin_moment_mu_B": 0, "atoms": [{"atom": "In271", "bonds_angstrom": {"O229": 2.045, "O122": 2.172, "O117": 2.182, "O106": 2.25, "O134": 2.269}, "iao_charge": 1.31}, {"atom": "In22", "bonds_angstrom": {"O231": 2.073, "O77": 2.077, "O131": 2.152, "O203": 2.158, "O65": 2.226}, "iao_charge": 1.23, "iao_charge_in_the_clean_stack": 1.23}, {"atom": "O64", "bonds_angstrom": {"Ga17": 1.822, "In29": 2.056, "In36": 2.216}, "bond_angles_degrees": [103.0, 113.2, 128.8], "iao_charge": -0.81, "iao_charge_in_the_clean_stack": -0.81}, {"atom": "In25", "bonds_angstrom": {"O70": 2.08, "O264": 2.128, "O117": 2.149, "O106": 2.194, "O225": 2.257}, "iao_charge": 1.25, "iao_charge_in_the_clean_stack": 1.31}, {"atom": "O122", "bonds_angstrom": {"Al178": 1.786, "Al183": 1.795, "In271": 2.172}, "bond_angles_degrees": [105.7, 110.4, 122.8], "iao_charge": -0.87, "iao_charge_in_the_clean_stack": -0.9}, {"atom": "O229", "bonds_angstrom": {"Al171": 1.874, "Al172": 1.979, "In271": 2.045, "Al188": 2.049}, "bond_angles_degrees": [92.8, 94.5, 95.0, 98.7, 114.9, 144.8], "iao_charge": -0.82, "iao_charge_in_the_clean_stack": -0.84}, {"atom": "In29", "bonds_angstrom": {"O64": 2.056, "O110": 2.074, "O263": 2.191, "O261": 2.271, "O203": 2.304}, "iao_charge": 1.26, "iao_charge_in_the_clean_stack": 1.23}, {"atom": "O104", "bonds_angstrom": {"Ga10": 1.884, "Zn43": 2.053, "Zn44": 2.097, "In38": 2.297}, "bond_angles_degrees": [83.9, 98.6, 100.2, 101.4, 114.0, 145.7], "iao_charge": -1.03, "iao_charge_in_the_clean_stack": -0.94}], "new_bonds_angstrom": {"In25–O70": 2.08, "In25–O264": 2.13, "In29–O203": 2.3, "In36–O64": 2.22, "Zn44–O104": 2.1, "O106–In271": 2.25, "O117–In271": 2.18, "O122–In271": 2.17, "O134–In271": 2.27, "O229–In271": 2.05}, "broken_bonds_angstrom": {"In22–O64": 3.09, "In25–O122": 3.41, "In25–O229": 4.87, "In29–O104": 3.07, "In29–O245": 3.13, "In36–O70": 3.39, "Zn44–O264": 2.85, "Zn60–O68": 2.72}, "largest_move_of_a_host_atom_angstrom": {"within 5 Å": 2.43, "beyond": 0.88}, "included_correction_for_periodic_images_eV": 0.83, "near_atoms_angstrom": {"In271": [0.05, 0.2, 0.14], "O117": [0.63, -0.03, -1.95], "O122": [-1.42, -0.86, 1.35], "O106": [-1.76, 0.8, -1.07], "O229": [1.23, 0.79, 1.7], "O225": [-0.01, -2.26, -0.56], "O134": [0.0, 2.46, -0.09], "In25": [-1.24, -1.09, -2.05], "O204": [2.52, 1.3, -0.56], "O205": [-1.27, 1.65, 2.29], "Al171": [0.51, 2.52, 1.79], "Ga8": [2.53, 0.06, -1.87], "Al183": [-1.48, 0.02, 2.91], "Al146": [0.34, -3.11, 1.01], "Al149": [1.63, 2.79, -0.91], "Al178": [-3.07, -1.22, 0.78], "Al179": [-1.7, 2.8, -0.9], "O264": [-2.78, -1.96, -0.87], "Al172": [3.04, 1.39, 1.18], "Al188": [1.51, 0.69, 3.73], "O70": [-1.32, -0.13, -3.89], "Zn43": [-3.27, 0.1, -4.38], "Zn44": [-4.66, -1.87, -3.01], "O104": [-3.88, -1.77, -4.96], "O261": [-1.01, -0.67, -6.79], "In36": [-1.53, 1.46, -6.88], "In38": [-3.24, -3.95, -5.3], "O110": [-2.34, -3.32, -7.07], "Ga10": [-5.48, -1.79, -5.95], "In29": [-2.87, -1.46, -7.83], "O64": [-2.52, 0.43, -8.58], "O263": [-5.05, -1.68, -7.82], "O203": [-1.14, -1.95, -9.28], "Ga17": [-3.64, 1.51, -9.51], "O231": [-3.52, -2.58, -10.38], "O131": [-2.36, 0.85, -11.09], "In22": [-2.07, -1.28, -11.11], "O77": [-0.58, -1.62, -12.51], "O65": [-3.59, -0.85, -12.68]}}, "change of HSE06's formation energy in a cell of twice the area, eV": 0.2, "higher_forms_without_the_electronic_search": {"r²SCAN": [{"eV_higher": 0.37, "net_spin_moment_mu_B": 0, "new_bonds_angstrom": {"Ga6–O258": 2.08, "Zn59–O224": 2.1, "O82–In271": 2.35, "O84–Al182": 1.91, "O113–Al171": 1.88, "O134–In271": 2.13, "Al169–O268": 1.94, "Al171–O239": 1.86, "Al171–O254": 1.96, "O205–In271": 2.12, "O210–In271": 2.07, "O228–In271": 2.24, "O229–In271": 2.05}, "broken_bonds_angstrom": {"Zn59–O84": 3.39, "O82–Al149": 2.74, "O134–Al171": 3.57, "Al154–O210": 2.97, "Al156–O210": 2.8, "Al171–O205": 4.66, "Al171–O228": 3.29, "Al171–O229": 4.35, "Al188–O229": 2.5}}]}}, {"charge": "+2", "formation_energy_eV": {"HSE06": -3.45, "HISS": -4.49, "r²SCAN": -2.21}, "in_HSE06": {"net_spin_moment_mu_B": 1, "atoms": [{"atom": "In271", "bonds_angstrom": {"O229": 2.088, "O122": 2.172, "O117": 2.2, "O225": 2.263, "O106": 2.284, "O134": 2.441}, "iao_charge": 1.29}, {"atom": "In25", "bonds_angstrom": {"O106": 2.161, "O70": 2.194, "O264": 2.251, "O117": 2.284}, "bond_angles_degrees": [74.4, 80.1, 85.4, 92.6, 132.2, 144.9], "iao_charge": 0.92, "iao_charge_in_the_clean_stack": 1.31}, {"atom": "O122", "bonds_angstrom": {"Al178": 1.77, "Al183": 1.775, "In271": 2.172}, "bond_angles_degrees": [109.6, 112.0, 122.9], "iao_charge": -0.89, "iao_charge_in_the_clean_stack": -0.9}, {"atom": "O225", "bonds_angstrom": {"Al146": 1.806, "Ga7": 1.851, "In271": 2.263}, "bond_angles_degrees": [106.1, 110.7, 139.7], "iao_charge": -0.82, "iao_charge_in_the_clean_stack": -0.83}, {"atom": "O229", "bonds_angstrom": {"Al171": 1.866, "Al172": 1.999, "Al188": 2.086, "In271": 2.088}, "bond_angles_degrees": [91.8, 95.4, 96.5, 98.3, 115.8, 144.8], "iao_charge": -0.82, "iao_charge_in_the_clean_stack": -0.84}, {"atom": "In36", "bonds_angstrom": {"O75": 2.068, "O245": 2.117, "O261": 2.146, "O242": 2.149, "O206": 2.153}, "iao_charge": 1.2, "iao_charge_in_the_clean_stack": 1.18}, {"atom": "O70", "bonds_angstrom": {"Zn43": 2.057, "In31": 2.135, "In25": 2.194, "In39": 2.228}, "bond_angles_degrees": [91.7, 95.3, 98.1, 106.6, 123.9, 127.2], "iao_charge": -0.91, "iao_charge_in_the_clean_stack": -0.95}, {"atom": "Zn44", "bonds_angstrom": {"O193": 1.914, "O74": 1.923, "O138": 2.043, "O104": 2.152}, "bond_angles_degrees": [85.2, 86.8, 90.4, 102.9, 134.8, 138.9], "iao_charge": 1.52, "iao_charge_in_the_clean_stack": 1.52}], "new_bonds_angstrom": {"In25–O70": 2.19, "In25–O264": 2.25, "Zn44–O104": 2.15, "O106–In271": 2.28, "O117–In271": 2.2, "O122–In271": 2.17, "O134–In271": 2.44, "O225–In271": 2.26, "O229–In271": 2.09}, "broken_bonds_angstrom": {"In25–O122": 3.66, "In25–O225": 2.76, "In25–O229": 5.07, "In36–O70": 2.81, "Zn44–O264": 2.73}, "largest_move_of_a_host_atom_angstrom": {"within 5 Å": 2.69, "beyond": 0.49}, "hirshfeld_spins": {"In25": 0.36, "O70": 0.09, "O264": 0.08, "O102": 0.06}, "hyperfine_couplings_MHz": [{"atom": "In25", "isotope": "In-115", "isotropic": 7066.1, "principal_values": [6995.7, 7007.0, 7195.7]}, {"atom": "In39", "isotope": "In-115", "isotropic": 282.6, "principal_values": [277.3, 278.8, 291.7]}, {"atom": "O70", "isotope": "O-17", "isotropic": -114.2, "principal_values": [-142.1, -100.7, -99.8]}, {"atom": "O264", "isotope": "O-17", "isotropic": -84.8, "principal_values": [-109.3, -72.6, -72.4]}], "localised_orbitals": [{"eV": 1.51, "spin": "up", "filling": 1.0, "share_on_the_near_atoms": 0.43, "largest_shares": {"In25": 0.33, "O70": 0.1, "O102": 0.08, "O264": 0.08}}], "included_correction_for_periodic_images_eV": 0.31, "near_atoms_angstrom": {"In271": [0.02, 0.03, 0.07], "O117": [0.58, -0.04, -2.06], "O229": [1.18, 0.75, 1.66], "O122": [-1.5, -0.82, 1.36], "O225": [0.06, -2.18, -0.41], "O106": [-1.77, 0.84, -1.08], "O134": [-0.01, 2.47, -0.1], "O204": [2.51, 1.28, -0.56], "In25": [-1.51, -0.93, -2.29], "Al171": [0.44, 2.46, 1.77], "Ga8": [2.49, 0.08, -1.9], "O205": [-1.31, 1.66, 2.32], "Al183": [-1.51, 0.03, 2.92], "Al149": [1.63, 2.79, -0.87], "Al146": [0.39, -3.15, 1.08], "Al179": [-1.68, 2.83, -0.9], "Al178": [-3.14, -1.19, 0.8], "Al172": [3.02, 1.38, 1.18], "O264": [-2.91, -1.92, -0.83], "Ga7": [0.39, -3.31, -1.84], "In31": [-0.12, 1.8, -3.44], "Al188": [1.48, 0.67, 3.72], "O70": [-1.39, 0.24, -4.15], "O193": [-4.05, -0.02, -2.66], "In39": [-0.06, -1.28, -5.09], "Zn43": [-3.42, 0.33, -4.45], "Zn44": [-4.56, -1.84, -3.01], "O138": [-3.59, -3.64, -2.99], "O206": [-0.06, 2.64, -5.41], "O74": [4.83, -2.88, -3.17], "O104": [-3.91, -1.65, -5.05], "O261": [-1.01, -0.63, -6.82], "In36": [-1.38, 1.48, -6.66], "O245": [-3.36, 0.82, -6.32], "O242": [0.34, 1.48, -7.95], "O75": [-2.02, 3.35, -7.26]}}, "change of HSE06's formation energy in a cell of twice the area, eV": 0.09}, {"charge": "+1", "formation_energy_eV": {"HSE06": -1.53, "HISS": -2.01, "r²SCAN": -1.15}, "in_HSE06": {"net_spin_moment_mu_B": 0, "atoms": [{"atom": "In271", "bonds_angstrom": {"O229": 2.135, "O117": 2.166, "O122": 2.173, "O225": 2.223, "O106": 2.26, "O134": 2.489}, "iao_charge": 1.29}, {"atom": "In25", "bonds_angstrom": {"O106": 2.208, "O264": 2.338, "O117": 2.424, "O70": 2.48, "In39": 2.819}, "iao_charge": 0.71, "iao_charge_in_the_clean_stack": 1.31}, {"atom": "O122", "bonds_angstrom": {"Al178": 1.766, "Al183": 1.768, "In271": 2.173}, "bond_angles_degrees": [111.5, 113.2, 120.8], "iao_charge": -0.89, "iao_charge_in_the_clean_stack": -0.9}, {"atom": "O225", "bonds_angstrom": {"Al146": 1.786, "Ga7": 1.844, "In271": 2.223}, "bond_angles_degrees": [107.0, 113.5, 136.6], "iao_charge": -0.83, "iao_charge_in_the_clean_stack": -0.83}, {"atom": "O229", "bonds_angstrom": {"Al171": 1.859, "Al172": 2.006, "Al188": 2.117, "In271": 2.135}, "bond_angles_degrees": [90.9, 95.2, 95.3, 99.1, 116.6, 145.2], "iao_charge": -0.83, "iao_charge_in_the_clean_stack": -0.84}, {"atom": "In39", "bonds_angstrom": {"O218": 2.079, "O261": 2.107, "O102": 2.199, "O72": 2.421, "In25": 2.819}, "iao_charge": 1.03, "iao_charge_in_the_clean_stack": 1.25}, {"atom": "O70", "bonds_angstrom": {"Zn43": 1.993, "In31": 2.06, "In36": 2.214, "In25": 2.48}, "bond_angles_degrees": [86.0, 93.2, 94.2, 101.2, 142.1, 155.7], "iao_charge": -0.96, "iao_charge_in_the_clean_stack": -0.95}, {"atom": "Zn44", "bonds_angstrom": {"O193": 1.923, "O74": 1.927, "O138": 2.062, "O104": 2.084}, "bond_angles_degrees": [84.3, 89.7, 91.0, 104.7, 133.9, 139.2], "iao_charge": 1.53, "iao_charge_in_the_clean_stack": 1.52}], "new_bonds_angstrom": {"In25–In39": 2.82, "In25–O70": 2.48, "In25–O264": 2.34, "Zn43–O85": 2.17, "Zn44–O104": 2.08, "O106–In271": 2.26, "O117–In271": 2.17, "O122–In271": 2.17, "O134–In271": 2.49, "O225–In271": 2.22, "O229–In271": 2.13}, "broken_bonds_angstrom": {"In25–O122": 3.88, "In25–O225": 3.04, "In25–O229": 5.26, "In39–O70": 2.57, "Zn44–O264": 2.76}, "largest_move_of_a_host_atom_angstrom": {"within 5 Å": 2.93, "beyond": 0.55}, "localised_orbitals": [{"eV": 1.07, "spin": "both", "filling": 1.0, "share_on_the_near_atoms": 0.4, "largest_shares": {"In25": 0.29, "O70": 0.12, "In39": 0.12, "O102": 0.1}}], "included_correction_for_periodic_images_eV": 0.06, "near_atoms_angstrom": {"In271": [0.0, 0.0, 0.0], "O229": [1.18, 0.74, 1.62], "O117": [0.61, 0.0, -2.08], "O122": [-1.5, -0.81, 1.34], "O225": [0.11, -2.18, -0.4], "O106": [-1.75, 0.85, -1.16], "O134": [0.01, 2.49, -0.1], "O204": [2.57, 1.31, -0.57], "Al171": [0.44, 2.44, 1.76], "Ga8": [2.49, 0.08, -1.9], "In25": [-1.61, -0.87, -2.54], "O205": [-1.3, 1.66, 2.33], "Al183": [-1.5, 0.02, 2.9], "Al146": [0.43, -3.16, 1.06], "Al149": [1.66, 2.8, -0.86], "Al179": [-1.65, 2.87, -0.9], "Al178": [-3.13, -1.19, 0.76], "Al172": [3.03, 1.37, 1.17], "O264": [-2.89, -1.88, -0.87], "Ga7": [0.45, -3.26, -1.86], "In31": [-0.1, 1.94, -3.45], "Al188": [1.49, 0.66, 3.71], "O102": [0.68, -2.83, -3.63], "O70": [-1.56, 0.81, -4.37], "O193": [-4.04, 0.0, -2.66], "In39": [-0.21, -1.3, -4.94], "O218": [1.33, 0.08, -5.23], "Zn43": [-3.53, 0.57, -4.46], "Zn44": [-4.56, -1.8, -3.07], "O138": [-3.58, -3.62, -3.01], "O74": [4.85, -2.88, -3.15], "O104": [-3.98, -1.57, -5.05], "In36": [-1.38, 1.5, -6.46], "O261": [-1.06, -0.64, -6.76], "O72": [0.65, -3.08, -6.33]}}, "change of HSE06's formation energy in a cell of twice the area, eV": 0.03, "higher_forms_without_the_electronic_search": {"r²SCAN": [{"eV_higher": 1.48, "net_spin_moment_mu_B": 0, "new_bonds_angstrom": {"In25–O70": 2.17, "In25–O264": 2.25, "In25–In271": 2.63, "In39–O117": 2.22, "Zn44–O104": 2.21, "O122–In271": 2.25, "O229–In271": 2.03}, "broken_bonds_angstrom": {"In25–O122": 3.32, "In25–O229": 4.65, "In36–O70": 3.39, "Zn44–O264": 2.64}}, {"eV_higher": 1.84, "net_spin_moment_mu_B": 0, "new_bonds_angstrom": {"Ga8–O130": 1.89, "In25–O83": 2.05, "In25–In271": 2.55, "In39–O117": 2.25, "O106–In271": 2.15, "O122–In271": 2.12, "O134–In271": 2.31, "O205–In271": 2.38, "O229–In271": 2.29}, "broken_bonds_angstrom": {"Ga8–O83": 2.76, "In25–O106": 3.58, "In25–O122": 3.73, "In25–O229": 3.33}}]}}], "charges_tried_and_not_held": {"HSE06": {"0": "an electron lay in the stack's own empty states, wholly or in part"}, "r²SCAN": {"0": "an electron lay in the stack's own empty states, wholly or in part"}}, "agreement_of_the_functionals": {"formation_energies_of_one_sign": "3 of 3"}, "run_times": ["r²SCAN relaxation in our DFT code (270 atoms): 71 s on 16 vCPUs (AMD EPYC).", "search of the defect's forms with the learned potential PET-MAD, 2 runs (271 atoms): 519 to 651 s each on 16 vCPUs (Intel Xeon).", "r²SCAN single point with a search for lower states in our DFT code, 2 runs (270 to 271 atoms): 135 to 287 s each on 16 vCPUs (AMD EPYC, AMD EPYC 9755).", "r²SCAN rough single points on the proposed forms in our DFT code, 6 runs (271 atoms): 43 to 180 s each on 16 vCPUs (AMD EPYC 9755, Intel Xeon 6975P-C).", "r²SCAN relaxation in our DFT code, 17 runs (270 to 271 atoms): 12 to 25 s each on one H100.", "relaxations with a learned potential, and not DFT, 6 runs (271 atoms): 9 to 16 s each on one shared H100.", "r²SCAN single point with a search for lower states in our DFT code, 2 runs (271 atoms): 14 to 28 s each on one H100.", "HSE06 relaxation in our DFT code (270 atoms): 19 s on one H200.", "HSE06 single point with a search for lower states in our DFT code (270 atoms): 35 s on one H200.", "HSE06 relaxation in our DFT code, 7 runs (271 to 541 atoms): 21 to 115 s each on one H100.", "HSE06 single point with a search for lower states in our DFT code, 5 runs (271 atoms): 38 to 73 s each on one H100.", "HISS single point with a search for lower states in our DFT code, 4 runs (270 to 271 atoms): 53 to 73 s each on one H100.", "TASK single point with a search for lower states in our DFT code, 3 runs (271 atoms): 15 to 23 s each on one H100.", "TASK single point with a search for lower states in our DFT code (270 atoms): 129 s on 16 vCPUs (AMD EPYC).", "HSE06 relaxation in our DFT code (540 atoms): 555 s on 60 vCPUs (Intel Xeon)."]}